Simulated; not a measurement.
{"formula": "Nb2VCo9", "space_group": "P4/mmm", "property": "orbital make-up of the electronic states", "method": {"name": "r²SCAN, with Löwdin's projections of the states", "program": "our DFT code", "known_error": "In our tests on 61 crystals, our DFT code and VASP agreed within 0.05 eV on a centre and 1 point on a share nine times in ten, but another choice of orbitals often changes a share by 10 to 60% of itself, and typically moves a centre by 0.1 eV, or by 0.3 for an early metal's d and 0.7 for a metal's p."}, "notes": ["Our DFT code projects the states on free atoms' orbitals, made orthogonal by Löwdin's method, and our own script averages over energy, so counts and shares are approximate.", "A shell's centre is the mean energy of the middle 80% of its filled states, over all its element's atoms, and its marks are the means around their 10% and 90% points. Its count includes its share of the bonds, so a formally empty shell has one too.", "Energies are from the Fermi level, and states are counted down to −12 eV, or −17 for Nb 4d and V 3d. A shell may have gaps between its marks, so its centre is a mean and needn't be a level. Weight in a distant band can pull a mark far out, and the centre too.", "Densities of states are of both spins, and are converged to about 5%, except beside narrow peaks and in dips. Those at the Fermi level are averaged over about 0.1 eV, so beside a steep edge they take in its tail.", "The rest of the states lies in shells that aren't named, such as most elements' outer s, or in no orbital, as between the atoms. Most metals' empty p shells aren't projected on, so their neighbours' counts and shares take in part of that weight.", "The remaining notes are on the crystal's structure and ground state.", "r²SCAN puts the magnetic metals Cr, Fe and Co too low in energy beside many of their compounds, so one that has been made can seem unstable, most of all where that element is among its competing phases.", "r²SCAN can give a metal moments that are too large, or that the real one lacks, and can choose the wrong order."], "structure": {"cell": {"a": 3.6, "c": 10.694}, "sites": [["Nb", "2g", 0, 0, 0.3319], ["V", "1a", 0, 0, 0], ["Co", "1c", 0.5, 0.5, 0], ["Co", "2e", 0, 0.5, 0.5], ["Co", "2h", 0.5, 0.5, 0.3287], ["Co", "4i", 0, 0.5, 0.1567]], "relaxed_in": "r²SCAN", "starting_structure": "a calculated one from the Alexandria database"}, "values": {"filled_shells": {"Nb 4d": {"electrons_per_atom": 4.4, "centre_eV": -3.38, "lower_mark_eV": -5.1, "upper_mark_eV": -1.3}, "V 3d": {"electrons_per_atom": 3.9, "centre_eV": -2.8, "lower_mark_eV": -4.7, "upper_mark_eV": -0.8}, "Co 3d": {"electrons_per_atom": 7.9, "centre_eV": -2.17, "lower_mark_eV": -4.1, "upper_mark_eV": -0.6}}, "states_at_the_fermi_level_per_eV_per_atom": 0.56, "mean_states_per_eV_per_atom_in_ranges_from_the_fermi_level": {"−1.5 to 0 eV": 1.5, "−0.3 to 0 eV": 0.79, "0 to 0.3 eV": 0.42, "0 to 1.5 eV": 1.1}, "shares_at_the_fermi_level_percent": {"Co 3d": 85, "V 3d": 3, "Nb 4d": 3, "the rest": 8}, "states_at_the_fermi_level_per_eV_per_atom_of_its_element": {"Nb 4d": 0.11, "V 3d": 0.23, "Co 3d": 0.64}}, "ground_state": {"method": "r²SCAN", "program": "our DFT code", "energy_above_hull_meV_per_atom": 52, "magnetic_order": "ferrimagnetic"}, "notes_on_the_results": {"notes": ["Within 1.5 eV of the Fermi level the density of states, per eV and atom and averaged over about 0.1 eV, is highest (2.18) at +1.15 eV. It stays above half of that from +0.78 to +1.48 eV. Within 1.5 eV of the Fermi level it is lowest (0.35) at +0.25 eV."]}, "run_times": {"this_property": ["Our DFT code, r²SCAN single point with density of states (12 atoms, 400 k-points, 1,944-point k-mesh for the density of states, spin-polarised): 76 s on 16 vCPUs (AMD EPYC)."]}}